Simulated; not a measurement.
{"formula": "LaTiN2", "space_group": "Pmmn", "property": "band gap", "method": {"name": "HSE06, without phonons or spin–orbit coupling", "program": "dft", "known_error": "In our tests HSE06 closed several narrow gaps, of up to 0.3 eV, and an optical one of 0.75 eV. A zero can also be false where the real crystal has a lower symmetry."}, "notes": ["The calculation keeps the crystal's symmetry, so it could miss a gap that needs orbitals or charges to order, or atoms to pair."], "structure": {"origin_choice": 2, "cell": {"a": 3.51, "b": 4.098, "c": 7.78}, "sites": [["La", "2a", 0.25, 0.25, 0.1593], ["Ti", "2a", 0.25, 0.25, 0.5815], ["N", "2a", 0.25, 0.25, 0.8352], ["N", "2b", 0.25, 0.75, 0.5575]], "relaxed_in": "r²SCAN", "starting_structure": "a calculated one, made by putting other elements into a structure from the Materials Project or the Crystallography Open Database and relaxing it with the learned potential PET-OMat"}, "values": {"band_gap_eV": 0.0}, "ground_state": {"method": "r²SCAN", "program": "dft", "energy_above_hull_meV_per_atom": 22, "band_gap_eV": 0.0, "magnetic_order": "none"}, "run_times": {"this_property": ["HSE06 single point with band energies (8 atoms, 128 k-points, bands at 6 k-points): 97 s on 16 vCPUs (AMD EPYC).", "HSE06 single point (8 atoms, 128 k-points): 27 s on 16 vCPUs (AMD EPYC).", "Together these used 33 vCPU-minutes."]}}